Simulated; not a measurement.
{"formula": "SrMnCoP2", "space_group": "I-4m2", "property": "magnetic ordering temperature, exchange couplings and magnons", "method": {"name": "r²SCAN linear response, with a classical Monte Carlo", "program": "The DFT code and UppASD 6.0.2"}, "notes": ["The spins are turned slightly, with all the electrons free to relax, and the energy is mapped on E = −Σ J e·e over pairs of unit vectors, so a positive J favours parallel spins.", "The Curie–Weiss temperature is much rougher than an ordering temperature, and can have the wrong sign where couplings compete.", "A coupling's neighbours are the number of such pairs that an atom of its first site has, on average.", "The remaining notes are on the crystal's structure and ground state.", "r²SCAN puts the magnetic metals Cr, Fe and Co too low in energy beside many of their compounds, so one that has been made can seem unstable, most of all where that element is among its competing phases.", "r²SCAN can give a metal moments that are too large, or that the real one lacks, and can choose the wrong order."], "caution": "Some of these results are doubtful; see the notes after them.", "structure": {"cell": {"a": 3.832, "c": 12.074}, "sites": [["Sr", "2a", 0, 0, 0], ["Mn", "2c", 0, 0.5, 0.25], ["Co", "2d", 0, 0.5, 0.75], ["P", "4e", 0, 0, 0.3548]], "relaxed_in": "r²SCAN", "starting_structure": "a calculated one from the Open Quantum Materials Database"}, "values": {"curie_temperature_K": 622, "mean_field_temperature_K": 1190, "curie_weiss_temperature_K": -1520, "model_keeps_the_order": true, "magnon_bandwidth_meV": 576, "spin_wave_stiffness_meV_Å2": 602, "exchange_stiffness_pJ_per_m": 5.3, "mean_spins_with_what_they_induce_μB": {"Mn": 3.23, "Co": 1.29}, "chief_couplings": [{"pair": "Mn–Co", "distance_Å": 2.71, "neighbours": 4, "spins": "opposed", "J_meV": -90.0}, {"pair": "Mn–Co", "distance_Å": 6.04, "neighbours": 2, "spins": "opposed", "J_meV": -7.9}, {"pair": "Mn–Co", "distance_Å": 6.06, "neighbours": 8, "spins": "opposed", "J_meV": -4.0}, {"pair": "Mn–Mn", "distance_Å": 3.83, "neighbours": 4, "spins": "parallel", "J_meV": -13.0}, {"pair": "Mn–Mn", "distance_Å": 5.42, "neighbours": 4, "spins": "parallel", "J_meV": -20.0}, {"pair": "Co–Co", "distance_Å": 3.83, "neighbours": 4, "spins": "parallel", "J_meV": -2.1}, {"pair": "Co–Co", "distance_Å": 5.42, "neighbours": 4, "spins": "parallel", "J_meV": -15.1}]}, "ground_state": {"method": "r²SCAN", "program": "dft", "energy_above_hull_meV_per_atom": 62, "magnetic_order": "ferrimagnetic"}, "notes_on_the_results": {"notes": ["In this calculation it is a metal.", "All of one atom's couplings add up to: Mn +298, Co +319 meV. In such a sum each counts as positive where it favours this order. The model fades them out between 12 and 24 Å, and each sum is of the faded ones, though the chief couplings are given whole. In the model, parallel spins lie 411 meV per spin above this order, with the structure held.", "In the model this order is stable against every small turn, so no spiral, canting or other order lies lower.", "Couplings that oppose this order cancel 31% of those that favour it. The Monte Carlo's figure is sensitive to errors in that share. In a ferrimagnet the Curie–Weiss temperature describes only the susceptibility far above the transition, and says little about the transition itself.", "The magnons are from linear spin-wave theory without anisotropy. Their stiffness is the geometric mean of three principal values that run from 560 to 710 meV Å². The higher magnons would be broadened by the electrons' spin flips.", "The response is on a k-mesh of 1,125 points, with a smearing of 0.1 eV.", "A metal's distant couplings converge slowly. In our test on 142 metals of up to 16 atoms, by the force theorem, a k-mesh 1.5 times as fine, with the couplings faded out by 36 Å, changed the mean-field temperature by a median 1%. It changed those stiffnesses and magnon speeds that we would give as values by a median 3%, and one in ten by over 14%, and it reversed the order's stability against small turns in 9 of the metals."]}, "run_times": {"this_property": ["r²SCAN single point (5 atoms, 147 k-points, spin-polarised, light settings): 7 s on 4 vCPUs (AMD EPYC).", "r²SCAN single point with exchange couplings (5 atoms, 1,125 k-points, spin-polarised): 6.2 min on 4 vCPUs (Intel Xeon).", "UppASD, classical Heisenberg Monte Carlo temperature scan with the model's ground state and spin waves (2 spins and 1,278 couplings per cell, supercells of some thousands of spins): 5.9 min on 4 vCPUs (AMD EPYC).", "Together these used 49 vCPU-minutes."]}}